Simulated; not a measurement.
{"formula": "RhAsS", "space_group": "Pca2_1", "property": "phonon spectrum", "method": {"name": "harmonic phonons by finite displacements in r²SCAN", "program": "The DFT code for the forces and phonopy 4.13 for the interpolation, with our own scripts for the force constants and sums", "known_error": "In our tests of r²SCAN on insulators without moments, the highest optical frequency at Γ, without any longitudinal shift, was typically 1.3% from the measured one (91 crystals) and the entropy at 298 K 1.2% (62), with nine in ten within about 6 and 4%, but one soft polar mode was 30% too low."}, "notes": ["The force constants are from frozen waves at 8 distinct wavevectors, on a superlattice that is at least 11 Å across.", "The LO–TO splitting is from Born charges and ε∞ found by perturbation theory with r²SCAN.", "The sums over the modes are given whether or not the crystal survives to each temperature, and leave out anharmonicity and thermal expansion.", "An instability between the calculated wavevectors could be missed, as could a weak one to a uniform strain.", "The Debye temperature is that of a Debye spectrum with the same mean frequency, and can lie far from the usual one, which rests on the sound waves.", "The dispersion's lines are in the reciprocal axes of the conventional cell, and run from Γ up to the wave that doubles the primitive cell. A point with * is interpolated, which is least sure for the lowest branches, and can make a real mode imaginary. At ζ = 0 the longitudinal modes have their shift for that direction.", "Wavevectors q are in the reciprocal axes of the conventional cell.", "The remaining notes are on the crystal's structure and ground state.", "The gap in r²SCAN is typically 20 to 30% too narrow, by our tests."], "values": {"has_imaginary_modes": false, "highest_frequency_cm-1": 391, "optical_frequencies_at_gamma_cm-1": [146, 146, 146, 149, 160, 163, 210, 211, 213, 221, 225, 227, 231, 246, 250, 254, 255, 257, 272, 278, 294, 310, 314, 319, 325, 327, 335, 339, 340, 367, 385, 385, 386], "frequencies_at_zone_boundary_cm-1": {"q = (0, 1/2, 0)": [88, 90, 100, 106, 154, 162, 168, 179, 181, 193, 198, 203, 208, 210, 214, 214, 246, 251, 254, 258, 270, 274, 279, 299, 310, 313, 326, 330, 331, 334, 335, 337, 371, 381, 385, 388], "q = (0, 0, 1/2)": [94, 94, 97, 97, 166, 166, 173, 173, 181, 181, 186, 186, 217, 217, 220, 220, 250, 250, 255, 255, 280, 280, 283, 283, 314, 314, 315, 315, 330, 330, 342, 342, 376, 376, 386, 386], "q = (1/2, 0, 0)": [94, 94, 97, 97, 158, 158, 182, 182, 185, 185, 192, 192, 207, 207, 219, 219, 245, 245, 266, 266, 274, 274, 283, 283, 312, 312, 320, 320, 334, 334, 339, 339, 377, 377, 386, 386], "q = (1/2, 1/2, 0)": [120, 120, 142, 142, 146, 146, 165, 165, 181, 181, 194, 194, 205, 205, 215, 215, 241, 241, 266, 266, 270, 270, 278, 278, 321, 321, 331, 331, 333, 333, 338, 338, 382, 382, 388, 388], "q = (0, 1/2, 1/2)": [126, 126, 134, 134, 154, 154, 158, 158, 180, 180, 189, 189, 213, 213, 215, 215, 246, 246, 257, 257, 275, 275, 277, 277, 320, 320, 327, 327, 336, 336, 338, 338, 382, 382, 388, 388], "q = (1/2, 0, 1/2)": [133, 133, 133, 133, 152, 152, 152, 152, 183, 183, 183, 183, 218, 218, 218, 218, 249, 249, 249, 249, 280, 280, 280, 280, 320, 320, 320, 320, 339, 339, 339, 339, 384, 384, 384, 384], "q = (1/2, 1/2, 1/2)": [150, 150, 150, 150, 154, 154, 154, 154, 171, 171, 171, 171, 225, 225, 225, 225, 239, 239, 239, 239, 277, 277, 277, 277, 330, 330, 330, 330, 342, 342, 342, 342, 390, 390, 390, 390]}, "dispersion_cm-1": {"(ζ, 0, 0)": {"ζ = 0": [0, 0, 0, 146, 146, 146, 150, 160, 163, 211, 211, 213, 221, 225, 227, 234, 246, 250, 254, 257, 261, 278, 283, 294, 310, 314, 319, 325, 329, 335, 340, 340, 367, 385, 385, 386], "ζ = 1/4*": [49, 50, 94, 132, 135, 159, 162, 164, 169, 201, 207, 208, 214, 218, 223, 225, 246, 247, 261, 263, 269, 275, 281, 290, 310, 316, 318, 322, 332, 335, 338, 341, 371, 381, 385, 386], "ζ = 1/2": [94, 94, 97, 97, 158, 158, 182, 182, 185, 185, 192, 192, 207, 207, 219, 219, 245, 245, 266, 266, 274, 274, 283, 283, 312, 312, 320, 320, 334, 334, 339, 339, 377, 377, 386, 386]}, "(0, ζ, 0)": {"ζ = 0": [0, 0, 0, 146, 146, 148, 149, 160, 163, 210, 212, 213, 221, 225, 229, 231, 246, 250, 254, 255, 257, 272, 278, 308, 310, 316, 319, 325, 327, 335, 339, 341, 367, 385, 385, 386], "ζ = 1/4*": [49, 50, 93, 134, 137, 154, 162, 163, 168, 205, 208, 208, 217, 219, 221, 223, 247, 250, 253, 259, 265, 272, 277, 304, 311, 315, 321, 326, 327, 337, 338, 341, 369, 383, 385, 387], "ζ = 1/2": [88, 90, 100, 106, 154, 162, 168, 179, 181, 193, 198, 203, 208, 210, 214, 214, 246, 251, 254, 258, 270, 274, 279, 299, 310, 313, 326, 330, 331, 334, 335, 337, 371, 381, 385, 388]}, "(0, 0, ζ)": {"ζ = 0": [0, 0, 0, 146, 146, 148, 149, 160, 163, 210, 211, 214, 222, 225, 227, 231, 246, 250, 255, 257, 272, 273, 278, 294, 311, 314, 319, 327, 328, 335, 339, 340, 367, 385, 385, 386], "ζ = 1/4*": [49, 50, 94, 134, 135, 157, 160, 163, 170, 201, 202, 203, 222, 223, 223, 224, 250, 250, 255, 255, 276, 277, 279, 290, 311, 313, 317, 323, 327, 338, 338, 343, 370, 382, 385, 385], "ζ = 1/2": [94, 94, 97, 97, 166, 166, 173, 173, 181, 181, 186, 186, 217, 217, 220, 220, 250, 250, 255, 255, 280, 280, 283, 283, 314, 314, 315, 315, 330, 330, 342, 342, 376, 376, 386, 386]}}, "density_of_states": {"bin_width_cm-1": 20, "percent_of_modes": [0, 0, 0, 1, 2, 3, 5, 7, 8, 6, 10, 3, 10, 9, 3, 5, 14, 3, 2, 9]}, "mean_frequency_cm-1": 250, "mean_frequency_by_element_cm-1": {"Rh": 204, "As": 222, "S": 322}, "debye_temperature_of_the_mean_frequency_K": 479, "widest_gap_cm-1": 23, "branch_groups": [{"branches": 32, "range_cm-1": [0, 344], "kinetic_energy_percent": {"Rh": 37, "As": 36, "S": 27}}, {"branches": 4, "range_cm-1": [367, 391], "kinetic_energy_percent": {"S": 83, "As": 15}}], "zero_point_energy_meV_per_atom": 46.4, "vibrational_free_energy_meV_per_atom": {"50 K": 46, "100 K": 45, "200 K": 34, "298 K": 14, "600 K": -88, "1000 K": -281}, "vibrational_entropy_J_per_K_mol_atoms": {"50 K": 0.9, "100 K": 5.1, "200 K": 15.4, "298 K": 23.6, "600 K": 39.9, "1000 K": 52.4}, "isochoric_heat_capacity_J_per_K_mol_atoms": {"50 K": 2.7, "100 K": 10.3, "200 K": 19.0, "298 K": 21.9, "600 K": 24.1, "1000 K": 24.6}, "isochoric_specific_heat_at_298_K_J_per_g_K": 0.313, "mean_on_site_force_constant_N_per_m": {"Rh": 278, "As": 239, "S": 205}, "rms_displacement_along_one_axis_at_298_K_Å": {"Rh": 0.053, "As": 0.057, "S": 0.06}, "rms_displacement_along_one_axis_at_0_K_Å": {"Rh": 0.03, "As": 0.034, "S": 0.042}, "rms_displacement_by_axis_at_298_K_Å": {"Rh": {"a": 0.053, "b": 0.052, "c": 0.053}, "As": {"a": 0.057, "b": 0.057, "c": 0.057}, "S": {"a": 0.06, "b": 0.06, "c": 0.061}}}, "structure": {"cell": {"a": 5.808, "b": 5.818, "c": 5.8}, "sites": [["Rh", "4a", 0.0001, 0.2469, 0], ["As", "4a", 0.1145, 0.6339, 0.1146], ["S", "4a", 0.1133, 0.1366, 0.3875]], "relaxed_in": "r²SCAN", "starting_structure": "a calculated one from the Open Quantum Materials Database"}, "ground_state": {"method": "r²SCAN", "program": "dft", "energy_above_hull_meV_per_atom": 0, "magnetic_order": "none"}, "notes_on_the_results": {"notes": ["The optical frequencies at Γ are without the shift of the longitudinal modes, which takes none above the highest.", "The zone's boundary is listed only where a wave doubles the cell. The softest mode there has 47% of its kinetic energy on As and 45% on Rh, and moves the atoms mostly along c. As moves furthest."]}, "run_times": {"this_property": ["r²SCAN single point, 19 runs (12 atoms, 128 k-points): 23 to 43 s each on 4 vCPUs (AMD EPYC), summing to 11 min.", "r²SCAN single point, 63 runs (24 atoms): from 16 s to 31 s (both of those: 64 k-points) on 16 vCPUs (AMD EPYC), summing to 23 min.", "r²SCAN DFPT permittivity and Born charges with their ground state (12 atoms, 96 k-points, further k-points of its own for the field's response): 44 s on 16 vCPUs (AMD EPYC).", "phonopy, phonon spectrum and thermal properties from given force constants (12 atoms): 3 s on 4 vCPUs (AMD EPYC).", "phonopy, phonon density of states from given force constants (12 atoms): 3 s on 4 vCPUs (AMD EPYC).", "phonopy, phonon dispersion from given force constants (12 atoms): 1 s on 4 vCPUs (AMD EPYC).", "Together these used 7.0 vCPU-hours."]}}